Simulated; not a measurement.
{"formula": "CaNiTi2O6", "space_group": "C2/c", "property": "magnetic ground state among collinear orders", "method": {"name": "r²SCAN+U (U = 2.4 eV on Ni and 1.4 eV on Ti)", "program": "dft", "known_error": "On oxides and halides with a U in our tests, it told rightly whether a magnet has a net moment or is an antiferromagnet in 158 of 184, missed measured ordered moments by 0.3 μB on average, and gave an order to 10 of 11 that really have none. Its competing phases and elements may have used any of our builds. Put on one zero, their energies agreed within 0.13 meV per atom in nine of ten, but about one magnetic run in fifty ended in another state."}, "notes": ["The moments are spins alone, and a site's is that within a sphere whose radius is about 0.4 of its atom's shortest bond.", "A label such as O1 counts that element's sites, in the structure's order.", "In our tests on oxides of divalent Mn or Ni, the gap in r²SCAN with a U was mostly too narrow, by up to 1.8 eV."], "caution": "Some of these results are doubtful; see the notes after them.", "structure": {"cell": {"a": 10.968, "b": 8.862, "c": 5.397, "beta": 113.33}, "sites": [["Ca", "4e", 0, 0.1874, 0.25], ["Ni", "4e", 0, 0.5726, 0.25], ["Ti", "8f", 0.2311, 0.103, 0.8646], ["O", "8f", 0.1048, 0.4045, 0.1596], ["O", "8f", 0.1373, 0.0046, 0.0466], ["O", "8f", 0.1532, 0.2822, 0.7548]], "relaxed_in": "r²SCAN+U (U = 2.4 eV on Ni and 1.4 eV on Ti)", "starting_structure": "a calculated one from the Open Quantum Materials Database"}, "values": {"magnetic_order": "ferromagnetic", "kind_of_order_is_decided_in_this_method": false, "net_moment_μB_per_formula_unit": 2.0, "magnetisation_T": 0.19, "site_moments_μB": {"Ni": 1.68, "O1": 0.07}, "list_of_orders": [{"order": "parallel spins", "energy_meV_per_magnetic_atom": 0}, {"order": "spins opposed in none of the Ni–Ni pairs at 2.99 Å and half at 5.96 Å", "energy_meV_per_magnetic_atom": 0.1}, {"order": "spins opposed in none of the Ni–Ni pairs at 2.99 Å and all at 5.96 Å", "energy_meV_per_magnetic_atom": 0.2}, {"order": "spins opposed in 1/4 of the Ni–Ni pairs at 2.99 Å and half at 5.96 Å", "energy_meV_per_magnetic_atom": 1.6}, {"order": "spins opposed in all of the Ni–Ni pairs at 2.99 Å and all at 5.96 Å", "energy_meV_per_magnetic_atom": 5.6}]}, "ground_state": {"method": "r²SCAN+U", "program": "dft", "energy_above_hull_meV_per_atom": 63}, "notes_on_the_results": {"notes": ["By their coarse meshes of k-points, the list's energies can be several meV off.", "The crystal's relaxation moved far from the starting structure.", "The magnetic order is undecided, since the lowest states are too close to rank with confidence. One of them has opposed spins and no net moment, and the values are for another.", "This is the lowest state found from 17 collinear starts. The list's distances and energies, per Ni, are from rougher runs with fewer k-points, on the structure relaxed from parallel spins. With the full k-points, and relaxed only where that promised a gain, the best other state lies 0.1 meV per Ni higher. In the rougher runs, an opposed order at +2.7 meV per Ni has a gap in r²SCAN+U that is 0.08 eV wider than parallel spins'. The list leaves out further states, from +2.7 up."]}}